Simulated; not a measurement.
{"formula": "Ba2InAlO5", "space_group": "P6_3/mmc", "property": "lattice thermal conductivity", "of": {"temperature_K": 300}, "method": {"name": "harmonic phonons by finite displacements in r²SCAN", "program": "Our DFT code for the forces and phonopy 4.13 for the interpolation, with our own scripts for the force constants and sums", "known_error": "In our tests of r²SCAN, 11 of 136 crystals with a measured structure had an imaginary mode, and in 7 crystals whose lowest mode was at 20i to 73i cm⁻¹, VASP's lay within 9 cm⁻¹ of it."}, "notes": ["The remaining notes are on the crystal's structure and ground state.", "A real form can lie above another if it is made at high pressure or temperature. DFT can also misrank two forms, as r²SCAN puts rutile above anatase, and hcp Co above bcc.", "The gap of an oxide of Zn, Cd, In or tetravalent Sn in r²SCAN is often half the real one."], "caution": "Some of these results are doubtful; see the notes after them.", "values": {"conductivity_W_per_m_K": null}, "structure": {"cell": {"a": 5.86, "c": 19.765}, "sites": [["Ba", "2a", 0, 0, 0], ["Ba", "2c", "1/3", "2/3", 0.25], ["Ba", "4f", "1/3", "2/3", 0.6057], ["In", "4f", "1/3", "2/3", 0.0667], ["Al", "4e", 0, 0, 0.1631], ["O", "2b", 0, 0, 0.25], ["O", "6g", 0.5, 0, 0], ["O", "12k", 0.1633, 0.3266, 0.1338]], "relaxed_in": "r²SCAN", "starting_structure": "a measured one from the Crystallography Open Database"}, "ground_state": {"method": "r²SCAN", "program": "our DFT code", "energy_above_hull_meV_per_atom": 18, "magnetic_order": "none"}, "notes_on_the_results": {"notes": ["No conductivity was calculated, since the Boltzmann equation needs every phonon to be real.", "There are imaginary modes at 4 of the 4 wavevectors that were calculated. The lowest calculated mode is 96i cm⁻¹ at Γ. It has 89% of its kinetic energy on O and 10% on Ba. O moves furthest. So the crystal would distort at 0 K, unless zero-point motion prevents it. Heat can make such a structure stable, which harmonic phonons can't show.", "The remaining notes are on the crystal's structure and ground state.", "The crystal lies 18 meV per atom above another structure of this formula, one built by analogy with a form of Ba₂InGaO₅, in space group Imma."]}, "run_times": {"this_property": ["Our DFT code, r²SCAN single point (36 atoms, 72 k-points): 38 s on 4 vCPUs (AMD EPYC).", "Our DFT code, r²SCAN single point, 62 runs: from 41 s (36 atoms, 72 k-points) to 2.2 min (72 atoms, 36 k-points) on 16 vCPUs (AMD EPYC), summing to 74 min.", "Our DFT code, r²SCAN DFPT permittivity and Born charges with their ground state (36 atoms, 50 k-points, further k-points of its own for the field's response): 49 s on 16 vCPUs (AMD EPYC).", "phonopy, phonon spectrum and thermal properties from given force constants (36 atoms): 6 s on 4 vCPUs (AMD EPYC).", "phonopy, phonon density of states from given force constants (36 atoms): 3 s on 4 vCPUs (AMD EPYC).", "Together these used 20 vCPU-hours."]}}